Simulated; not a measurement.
{"formula": "CaAg2F6", "space_group": "P-1", "property": "altermagnetism and spin splitting", "method": {"name": "r²SCAN+rVV10", "program": "dft", "known_error": "Its classing of a given order agreed with a second analysis for all 137 antiferromagnets in our tests, so it is as sure as the calculated order and structure."}, "notes": ["The remaining notes are on the crystal's structure and ground state.", "A non-collinear magnetic order, of which none was calculated, may be lower.", "Without a U, the gap in r²SCAN+rVV10 of a compound with moments on an open d shell can be several times too narrow.", "r²SCAN+rVV10 can choose the wrong magnetic order, or give one to a crystal that really has none."], "structure": {"cell": {"a": 3.901, "b": 5.446, "c": 6.263, "alpha": 105.08, "beta": 105.42, "gamma": 97.68}, "sites": [["Ag", "2i", 0.3488, 0.3353, 0.6681], ["Ca", "1a", 0, 0, 0], ["F", "2i", 0.1332, 0.8844, 0.3377], ["F", "2i", 0.1941, 0.3868, 0.3277], ["F", "2i", 0.4683, 0.7577, 0.0144]], "relaxed_in": "r²SCAN+rVV10", "starting_structure": "a calculated one from the Alexandria database"}, "values": {"is_altermagnet": false, "largest_spin_moment_within_a_sphere_μB": 0.55}, "ground_state": {"method": "r²SCAN+rVV10", "program": "dft", "energy_above_hull_meV_per_atom": 52, "magnetic_order": "antiferromagnetic"}, "notes_on_the_results": {"notes": ["In the calculated order, spins are opposed in all of the Ag–Ag pairs at 3.43 Å and in all at 3.85 Å. The real crystal's pattern can be another.", "It isn't an altermagnet, since a translation takes one spin's atoms to the other's, which makes the two spins' bands the same at every k-point. None of the orders that were searched is one.", "The remaining notes are on the crystal's structure and ground state.", "The crystal's relaxation began in space group C2/m with 9 atoms in the primitive cell, and didn't keep that symmetry."]}}